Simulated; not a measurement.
{"formula": "CaMg2Bi2", "space_group": "P-3m1", "property": "cell", "units": {"volume": "Å³ per atom", "a": "Å", "c": "Å"}, "notes": ["The measured volume is a single paper's, mostly at room temperature, and other papers' can differ from it by 1 or 2%.", "A calculated cell leaves out zero-point and thermal expansion, unless its method names them.", "The starting structure is a measured one from the Crystallography Open Database, with 5 atoms in the primitive cell.", "A method without structure_from relaxed the crystal itself. Its time sums all of its runs on this crystal, with any search of magnetic orders. A method with structure_from starts from that ground state, whose runs its time leaves out, and so does one with relaxed_again_from, which then relaxes the crystal by its own method. Runs on elements and free atoms, which many crystals share, are mostly left out too. Machines differ, so like runs' times can differ severalfold. K-points are counted before symmetry."], "calculated": {"the local density approximation": [{"method": "LDA", "program": "our DFT code", "values": {"volume": 28.37, "a": 4.678, "c": 7.487}, "vCPU_hours": 0.04, "longest_run": "Our DFT code, LDA single point with band energies (5 atoms, 240 k-points, bands at 117 k-points): 9 s on 4 vCPUs (Intel Xeon)"}], "GGAs": [{"method": "AM05", "program": "VASP 6.6.1", "values": {"volume": 29.67, "a": 4.747, "c": 7.602}}, {"method": "BLYP", "program": "our DFT code", "values": {"volume": 32.0, "a": 4.841, "c": 7.882}, "vCPU_hours": 0.036, "longest_run": "Our DFT code, BLYP single point with band energies (5 atoms, 196 k-points, bands at 125 k-points): 11 s on 4 vCPUs (Intel Xeon)"}, {"method": "PBE", "program": "VASP 6.6.1", "values": {"volume": 30.68, "a": 4.791, "c": 7.716}}, {"method": "PBE", "program": "our DFT code", "values": {"volume": 30.71, "a": 4.792, "c": 7.721}, "vCPU_hours": 0.047, "longest_run": "Our DFT code, PBE single point with band energies (5 atoms, 196 k-points, bands at 125 k-points): 9 s on 4 vCPUs (Intel Xeon)"}, {"method": "PBEsol", "program": "our DFT code", "values": {"volume": 29.49, "a": 4.736, "c": 7.59}, "vCPU_hours": 0.047, "longest_run": "Our DFT code, PBEsol single point with band energies (5 atoms, 196 k-points, bands at 125 k-points): 10 s on 4 vCPUs (Intel Xeon)"}, {"method": "PBEsol", "program": "VASP 6.6.1", "values": {"volume": 29.43, "a": 4.736, "c": 7.578}}, {"method": "revPBE", "program": "our DFT code", "values": {"volume": 31.58, "a": 4.833, "c": 7.807}, "vCPU_hours": 0.052, "longest_run": "Our DFT code, revPBE single point with band energies (5 atoms, 196 k-points, bands at 125 k-points): 13 s on 4 vCPUs (Intel Xeon)"}, {"method": "RPBE", "program": "our DFT code", "values": {"volume": 31.85, "a": 4.844, "c": 7.836}, "vCPU_hours": 0.054, "longest_run": "Our DFT code, RPBE single point with band energies (5 atoms, 196 k-points, bands at 125 k-points): 11 s on 4 vCPUs (Intel Xeon)"}], "GGAs with dispersion forces": [{"method": "BEEF-vdW", "program": "VASP 6.6.1", "values": {"volume": 31.51, "a": 4.827, "c": 7.81}}, {"method": "optB86b-vdW", "program": "VASP 6.6.1", "values": {"volume": 29.77, "a": 4.748, "c": 7.624}}, {"method": "optB88-vdW", "program": "VASP 6.6.1", "values": {"volume": 30.07, "a": 4.759, "c": 7.665}}, {"method": "PBE+D3", "program": "our DFT code", "values": {"volume": 29.15, "a": 4.715, "c": 7.57}, "vCPU_hours": 0.04, "longest_run": "Our DFT code, PBE+D3 single point with band energies (5 atoms, 196 k-points, bands at 117 k-points): 8 s on 4 vCPUs (Intel Xeon)"}, {"method": "rev-vdW-DF2", "program": "VASP 6.6.1", "values": {"volume": 29.94, "a": 4.756, "c": 7.643}}, {"method": "revPBE+D3", "program": "our DFT code", "values": {"volume": 28.65, "a": 4.688, "c": 7.525}, "vCPU_hours": 0.056, "longest_run": "Our DFT code, revPBE+D3 single point with band energies (5 atoms, 196 k-points, bands at 117 k-points): 19 s on 4 vCPUs (Intel Xeon)"}, {"method": "rVV10", "program": "VASP 6.6.1", "values": {"volume": 30.83, "a": 4.797, "c": 7.733}}, {"method": "vdW-DF-cx", "program": "VASP 6.6.1", "values": {"volume": 29.66, "a": 4.746, "c": 7.602}}, {"method": "vdW-DF2", "program": "VASP 6.6.1", "values": {"volume": 32.43, "a": 4.863, "c": 7.919}}, {"method": "vdW-DF3-opt2", "program": "VASP 6.6.1", "values": {"volume": 29.74, "a": 4.746, "c": 7.623}}], "meta-GGAs": [{"method": "LAK", "program": "VASP 6.6.1", "values": {"volume": 31.23, "a": 4.809, "c": 7.796}}, {"method": "MS2", "program": "VASP 6.6.1", "values": {"volume": 29.81, "a": 4.75, "c": 7.63}}, {"method": "OFR2", "program": "VASP 6.6.1", "values": {"volume": 29.26, "a": 4.714, "c": 7.603}}, {"method": "revTPSS", "program": "VASP 6.6.1", "values": {"volume": 29.98, "a": 4.76, "c": 7.64}}, {"method": "r²SCAN", "program": "our DFT code", "values": {"volume": 30.12, "a": 4.754, "c": 7.697}, "vCPU_hours": 0.043, "longest_run": "Our DFT code, r²SCAN single point with band energies (5 atoms, 75 k-points, bands at 25 k-points): 10 s on 4 vCPUs (Intel Xeon)"}, {"method": "r²SCAN", "program": "VASP 6.6.1", "values": {"volume": 30.02, "a": 4.746, "c": 7.694}}, {"method": "r²SCAN", "program": "ABINIT 10.8.3", "values": {"volume": 30.17, "a": 4.755, "c": 7.704}}, {"method": "r²SCAN+D3", "program": "our DFT code", "values": {"volume": 29.44, "a": 4.72, "c": 7.628}, "vCPU_hours": 0.044, "longest_run": "Our DFT code, r²SCAN+D3 single point with band energies (5 atoms, 75 k-points, bands at 68 k-points): 11 s on 4 vCPUs (Intel Xeon)"}, {"method": "r²SCAN+D4", "program": "our DFT code", "values": {"volume": 29.76, "a": 4.737, "c": 7.657}, "vCPU_hours": 0.04, "longest_run": "Our DFT code, r²SCAN+D4 single point with band energies (5 atoms, 75 k-points, bands at 68 k-points): 11 s on 4 vCPUs (Intel Xeon)"}, {"method": "r²SCAN+rVV10", "program": "our DFT code", "values": {"volume": 29.72, "a": 4.735, "c": 7.652}, "vCPU_hours": 0.047, "longest_run": "Our DFT code, r²SCAN+rVV10 single point with band energies (5 atoms, 75 k-points, bands at 25 k-points): 11 s on 4 vCPUs (Intel Xeon)"}, {"method": "r²SCAN-L", "program": "VASP 6.6.1", "values": {"volume": 29.9, "a": 4.743, "c": 7.676}}, {"method": "SCAN", "program": "VASP 6.6.1", "values": {"volume": 29.81, "a": 4.745, "c": 7.646}}], "hybrid functionals": [{"method": "B3LYP", "program": "our DFT code", "values": {"volume": 31.07, "a": 4.788, "c": 7.827}, "vCPU_hours": 0.3, "longest_run": "Our DFT code, B3LYP relaxation (5 atoms, 36 k-points, 4 steps): 34 s on 16 vCPUs (AMD EPYC)"}, {"method": "HSE06", "program": "our DFT code", "values": {"volume": 30.12, "a": 4.754, "c": 7.697}, "vCPU_hours": 0.15, "longest_run": "Our DFT code, HSE06 single point (5 atoms, 144 k-points): 14 s on 16 vCPUs (AMD EPYC)"}, {"method": "HSE06", "program": "VASP 6.6.1", "values": {"volume": 30.16, "a": 4.757, "c": 7.694}}, {"method": "HSE06+D3", "program": "our DFT code", "values": {"volume": 28.15, "a": 4.654, "c": 7.501}, "vCPU_hours": 0.24, "longest_run": "Our DFT code, HSE06 single point (5 atoms, 144 k-points): 29 s on 16 vCPUs (Intel Xeon)"}, {"method": "HSEsol", "program": "our DFT code", "values": {"volume": 29.37, "a": 4.719, "c": 7.614}, "vCPU_hours": 0.32, "longest_run": "Our DFT code, HSEsol relaxation (5 atoms, 36 k-points, 4 steps): 39 s on 16 vCPUs (AMD EPYC)"}, {"method": "PBE0", "program": "our DFT code", "values": {"volume": 30.12, "a": 4.754, "c": 7.697}, "vCPU_hours": 0.17, "longest_run": "Our DFT code, PBE0 single point (5 atoms, 144 k-points): 16 s on 16 vCPUs (Intel Xeon)"}, {"method": "r²SCAN0", "program": "our DFT code", "values": {"volume": 29.83, "a": 4.731, "c": 7.694}, "vCPU_hours": 0.23, "longest_run": "Our DFT code, r²SCAN0 relaxation (5 atoms, 36 k-points, 4 steps): 32 s on 16 vCPUs (Intel Xeon)"}, {"method": "r²SCANh", "program": "our DFT code", "values": {"volume": 30.04, "a": 4.746, "c": 7.702}, "vCPU_hours": 0.24, "longest_run": "Our DFT code, r²SCANh single point (5 atoms, 144 k-points): 31 s on 16 vCPUs (Intel Xeon)"}]}}